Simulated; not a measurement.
{"material": "amorphous SiO₂/largely crystalline HfO₂ with an oxide layer of 75% Ta and 25% Pm", "family": "dipole layers between amorphous silica and largely crystalline hafnia", "design": {"dopant": "Pm", "codopant": "Ta", "share": 75}, "added_cations_1e14_per_cm2": {"Pm": 1.81, "Ta": 5.44}, "method": "Learned potentials made this structure. NEP89 quenched the two films, and PET-MAD relaxed them, and then, with every mass set to 25 u, melted the middle of the stack at 5000 K, held it at 3200 K for 4.5 ps, cooled it to 1400 K in 9 ps and then to 100 K, and relaxed it. r²SCAN in our DFT code at 500 eV (PAW, Γ point, dipole correction) then relaxed it for up to 12 steps, towards 0.12 eV/Å. Atoms tagged 0 stayed where the potentials put them, and those tagged 2 moved as one body. The undoped stacks' and crystalline oxides' values were calculated beforehand in our DFT code, with the same PAW files. A threshold shift is the vacuum step of a blank, which is the same stack with a layer of HfO₂, less this stack's. The learned potential is poor for open 4f shells, so it melted La in place of Pm, and only the DFT relaxation tells the two apart. There Pm is trivalent, with its 4f electrons held in the core, so their levels are left out of the gap.", "check_against_measurements": "This method missed its check: for six elements, differences between mean shifts were 0.32 V off, where 0.25 was allowed and predicting no change gives 0.44. That supports a large change's direction, and not its size. The other quantities are unchecked. No measured shift was compared for Pm.", "limits": "There is no silicon channel, gate metal or fixed charge, and the layer was put at the interface by hand. The potentials have no explicit long-range electrostatics. PET-MAD's energies favour large dipoles more than r²SCAN's do, so it probably exaggerates differences between layers. The slab's free faces can set its gap. The melt's height is fixed by an assumed volume for each oxide, which the added thickness mostly repeats.", "note": "This is one small glass. Its step scatters from glass to glass by 0.6 to 1.2 V, depending on the layer, so only the mean of many is a prediction. A state's shares are as our DFT code divides it among the atoms, and another division would give other shares.", "caution": "Some of these results are doubtful; see the notes after them.", "zero_of_the_shifts": "The blank only adds HfO₂ to HfO₂, which should shift nothing, yet its vacuum step lies 0.26 ± 0.05 V from that of the stack with no layer, for an unknown cause. So the zero of these shifts is unsure by about that much, and those from the blank were mostly more negative than the measured ones. This layer's mean shift is negative from the blank and positive from the stack with no layer, so the calculation doesn't show which way it moves a threshold.", "threshold_shift_of_all_cells_V": {"mean": -0.23, "standard_error": 0.068, "cells": 128, "mean_from_the_stack_with_no_layer": 0.035}, "r2SCAN": {"vacuum_step_hafnia_less_silica_eV": -1.394, "slab_gap_eV": 3.308, "highest_filled_state_shares": {"Si": 0.0, "O": 0.95, "Hf": 0.05, "Ta": 0.0, "Pm": 0.0}, "lowest_empty_state_shares": {"Si": 0.0, "O": 0.34, "Hf": 0.08, "Ta": 0.56, "Pm": 0.0}, "threshold_shift_V": 0.001, "largest_force_left_eV_per_angstrom": 0.08, "dopants": {"Pm": {"effective_coordination_number": 4.99, "oxygen_bond_angstrom": 2.328, "share_of_its_oxygens_on_Si": 0.33, "share_of_its_oxygens_on_Hf": 0.67}, "Ta": {"effective_coordination_number": 4.57, "oxygen_bond_angstrom": 1.911, "share_of_its_oxygens_on_Si": 0.12, "share_of_its_oxygens_on_Hf": 0.73}}, "Si_O_Si_bridges": 43, "oxygens_on_one_Si": 10, "O_O_bonds": 0}, "structure_from_the_learned_potentials": {"cell_angstrom": [10.5, 10.5, 30.0], "elements": "Si O O O O O O O O O Si Si O Si O O O O O Si O O Si Si Si O O Si O O O O O Si Si Si Si O O O Si O Si O O Si O Si O O O O O O O Si Si O O Si O Si Si O O Si O O O O O Si Hf Hf O Hf Hf O O O Hf O Hf O O O O O O O O O O O Hf Hf O O O O O O O O O O O Hf O O O Hf O Hf Hf O Hf O O Hf O Hf Hf O O Hf O O Hf O O Hf Hf O Hf O O O Hf O Hf O O Hf O Ta Pm Ta O O Ta Ta O O O O O O O Ta O O O Ta O O O O O Pm", "tags": "01001000000011111010000110011010001111010101011010101011001001100001111011121212221222222221112211222112122112121211121212221112211121211112122111111111111111111111111111", "positions_angstrom": [[1.001, 0.464, 6.382], [0.415, 9.025, 10.096], [0.733, 9.462, 5.756], [10.414, 1.648, 6.041], [2.56, 7.759, 10.754], [9.079, 9.995, 8.72], [3.467, 5.588, 7.594], [7.79, 6.24, 5.394], [2.524, 7.428, 5.769], [0.857, 7.606, 7.707], [3.625, 1.691, 6.846], [9.263, 5.832, 5.977], [7.312, 8.358, 13.174], [3.586, 8.959, 11.249], [6.093, 2.832, 12.454], [9.48, 2.755, 18.499], [8.736, 6.013, 16.383], [1.061, 4.887, 7.944], [0.741, 0.774, 13.094], [0.24, 6.236, 8.337], [2.949, 3.075, 7.333], [9.174, 3.035, 8.074], [0.988, 7.881, 6.105], [0.334, 5.839, 12.789], [2.212, 3.952, 11.333], [4.939, 6.402, 5.446], [7.831, 2.153, 6.016], [1.49, 0.91, 11.686], [0.332, 6.43, 9.907], [4.55, 7.909, 7.526], [4.89, 1.702, 10.3], [6.599, 3.22, 8.074], [0.977, 0.293, 7.988], [2.572, 4.368, 8.207], [7.335, 9.716, 12.209], [0.075, 10.358, 9.271], [2.843, 5.106, 13.848], [7.602, 9.253, 10.671], [10.41, 6.859, 5.384], [4.473, 8.223, 12.395], [3.802, 6.824, 6.561], [7.514, 2.429, 10.307], [9.294, 2.764, 6.45], [7.861, 4.908, 9.732], [5.089, 1.95, 6.178], [6.476, 5.504, 10.446], [2.648, 4.188, 9.808], [7.906, 3.385, 9.051], [2.207, 2.382, 11.656], [3.947, 0.714, 8.079], [2.616, 10.226, 11.624], [9.305, 6.053, 7.601], [0.43, 0.963, 10.417], [6.349, 5.993, 7.556], [3.248, 4.756, 12.318], [5.971, 2.756, 10.876], [7.565, 9.588, 9.05], [6.233, 4.165, 5.619], [0.302, 7.348, 12.19], [6.339, 5.727, 5.949], [6.504, 0.295, 8.824], [4.948, 0.428, 9.315], [0.949, 7.685, 10.725], [2.498, 0.951, 5.934], [7.126, 8.416, 8.031], [6.422, 2.822, 6.487], [9.533, 4.225, 5.725], [0.758, 4.598, 11.808], [5.825, 6.862, 9.79], [6.733, 5.552, 14.674], [4.512, 9.53, 10.029], [5.906, 7.376, 8.261], [8.67, 3.558, 20.345], [5.84, 9.654, 16.673], [0.153, 9.368, 21.004], [8.826, 7.027, 24.187], [5.203, 5.028, 20.392], [1.822, 8.281, 22.602], [3.455, 4.308, 20.966], [1.825, 0.306, 22.797], [3.575, 9.693, 23.086], [5.324, 8.281, 22.604], [5.761, 7.056, 13.372], [0.078, 5.877, 24.61], [3.575, 3.07, 24.558], [8.825, 5.554, 22.801], [0.075, 8.317, 24.559], [5.323, 3.03, 22.601], [7.071, 3.069, 24.557], [7.074, 8.319, 24.562], [3.576, 0.63, 24.611], [9.86, 7.776, 18.652], [3.631, 9.548, 20.999], [6.574, 5.933, 11.995], [3.575, 4.442, 23.086], [0.075, 9.692, 23.089], [0.789, 1.487, 20.38], [5.167, 9.886, 18.752], [0.076, 3.068, 24.555], [7.074, 0.63, 24.616], [1.825, 3.032, 22.601], [7.066, 9.606, 20.984], [7.105, 4.607, 20.992], [3.576, 5.879, 24.613], [0.966, 6.12, 17.281], [8.824, 8.281, 22.604], [5.327, 0.306, 22.797], [1.82, 10.358, 20.506], [1.533, 3.719, 18.474], [5.324, 5.556, 22.798], [10.028, 3.936, 15.859], [7.074, 9.692, 23.091], [6.755, 0.991, 17.593], [1.826, 7.026, 24.184], [5.327, 8.646, 20.387], [8.772, 5.159, 18.858], [6.711, 1.496, 13.754], [8.824, 0.305, 22.802], [2.543, 3.695, 14.616], [5.326, 1.777, 24.185], [5.474, 7.877, 15.49], [8.825, 1.777, 24.186], [5.324, 7.027, 24.187], [7.073, 5.88, 24.611], [4.438, 1.887, 17.437], [2.982, 0.459, 17.632], [7.474, 1.961, 19.839], [0.076, 0.629, 24.612], [1.826, 1.778, 24.184], [7.62, 8.518, 17.064], [0.066, 4.154, 20.882], [1.805, 3.172, 20.331], [7.073, 4.443, 23.086], [9.025, 10.244, 19.1], [0.076, 4.442, 23.085], [5.07, 2.224, 14.828], [4.722, 6.854, 19.923], [7.407, 7.43, 19.726], [8.827, 8.749, 20.406], [1.828, 5.556, 22.794], [5.519, 1.684, 19.176], [3.571, 8.32, 24.556], [8.824, 3.031, 22.602], [10.401, 4.523, 17.7], [6.034, 0.139, 12.397], [4.546, 6.466, 16.422], [0.239, 1.992, 14.822], [8.391, 4.782, 14.844], [3.286, 1.343, 19.621], [1.447, 5.914, 13.965], [1.007, 7.921, 17.61], [8.582, 1.142, 18.054], [4.19, 4.559, 16.614], [8.414, 0.153, 13.071], [3.177, 7.355, 17.212], [8.121, 2.937, 14.458], [6.104, 6.285, 17.596], [3.916, 9.941, 16.324], [4.032, 6.041, 14.46], [7.892, 6.811, 17.963], [0.431, 8.672, 16.098], [1.8, 9.538, 18.599], [2.176, 1.692, 16.275], [3.783, 2.872, 15.913], [9.393, 0.728, 16.393], [5.481, 4.222, 10.349], [5.381, 3.613, 19.085], [9.381, 5.525, 13.44], [6.809, 10.455, 15.193], [8.814, 9.178, 14.969]]}, "structure_after_r2SCAN": {"cell_angstrom": [10.5, 10.5, 30.0], "elements": "Si O O O O O O O O O Si Si O Si O O O O O Si O O Si Si Si O O Si O O O O O Si Si Si Si O O O Si O Si O O Si O Si O O O O O O O Si Si O O Si O Si Si O O Si O O O O O Si Hf Hf O Hf Hf O O O Hf O Hf O O O O O O O O O O O Hf Hf O O O O O O O O O O O Hf O O O Hf O Hf Hf O Hf O O Hf O Hf Hf O O Hf O O Hf O O Hf Hf O Hf O O O Hf O Hf O O Hf O Ta Pm Ta O O Ta Ta O O O O O O O Ta O O O Ta O O O O O Pm", "tags": "01001000000011111010000110011010001111010101011010101011001001100001111011121212221222222221112211222112122112121211121212221112211121211112122111111111111111111111111111", "positions_angstrom": [[1.001, 0.464, 6.382], [0.42, 8.986, 10.094], [0.733, 9.462, 5.756], [10.414, 1.648, 6.041], [2.593, 7.723, 10.73], [9.079, 9.995, 8.72], [3.467, 5.588, 7.594], [7.79, 6.24, 5.394], [2.524, 7.428, 5.769], [0.857, 7.606, 7.707], [3.625, 1.691, 6.846], [9.263, 5.832, 5.977], [7.386, 8.273, 13.205], [3.612, 8.913, 11.261], [6.174, 2.763, 12.48], [9.568, 2.598, 18.434], [8.82, 5.662, 16.452], [1.061, 4.887, 7.944], [0.778, 0.787, 13.13], [0.24, 6.236, 8.337], [2.949, 3.075, 7.333], [9.174, 3.035, 8.074], [0.988, 7.881, 6.105], [0.442, 5.764, 12.782], [2.292, 3.877, 11.311], [4.939, 6.402, 5.446], [7.831, 2.153, 6.016], [1.515, 0.867, 11.712], [0.329, 6.42, 9.908], [4.55, 7.909, 7.526], [4.919, 1.668, 10.337], [6.599, 3.22, 8.074], [0.977, 0.293, 7.988], [2.572, 4.368, 8.207], [7.395, 9.624, 12.222], [0.085, 10.33, 9.277], [2.94, 4.955, 13.846], [7.617, 9.206, 10.664], [10.41, 6.859, 5.384], [4.519, 8.158, 12.39], [3.802, 6.824, 6.561], [7.538, 2.418, 10.3], [9.294, 2.764, 6.45], [7.862, 4.906, 9.716], [5.089, 1.95, 6.178], [6.48, 5.485, 10.432], [2.705, 4.159, 9.792], [7.906, 3.385, 9.051], [2.274, 2.309, 11.613], [3.947, 0.714, 8.079], [2.624, 10.158, 11.675], [9.305, 6.053, 7.601], [0.45, 0.906, 10.446], [6.349, 5.993, 7.556], [3.344, 4.631, 12.315], [6.008, 2.723, 10.9], [7.565, 9.588, 9.05], [6.233, 4.165, 5.619], [0.392, 7.286, 12.21], [6.339, 5.727, 5.949], [6.504, 0.295, 8.824], [4.947, 0.419, 9.32], [0.98, 7.655, 10.726], [2.498, 0.951, 5.934], [7.126, 8.416, 8.031], [6.422, 2.822, 6.487], [9.533, 4.225, 5.725], [0.854, 4.56, 11.762], [5.818, 6.839, 9.783], [6.888, 5.443, 14.611], [4.515, 9.518, 10.036], [5.906, 7.376, 8.261], [8.807, 3.396, 20.31], [5.958, 9.458, 16.652], [0.272, 9.156, 20.995], [8.95, 6.77, 24.183], [5.323, 4.821, 20.407], [1.946, 8.025, 22.599], [3.581, 4.078, 20.961], [1.95, 0.05, 22.794], [3.699, 9.437, 23.082], [5.449, 8.025, 22.601], [5.816, 6.988, 13.373], [0.202, 5.621, 24.607], [3.699, 2.814, 24.554], [8.949, 5.298, 22.797], [0.199, 8.06, 24.556], [5.448, 2.774, 22.597], [7.195, 2.813, 24.553], [7.198, 8.063, 24.558], [3.7, 0.374, 24.607], [9.938, 7.601, 18.633], [3.756, 9.326, 20.989], [6.617, 5.91, 11.976], [3.699, 4.186, 23.082], [0.199, 9.435, 23.085], [0.912, 1.274, 20.346], [5.276, 9.668, 18.721], [0.2, 2.812, 24.552], [7.198, 0.373, 24.612], [1.95, 2.775, 22.598], [7.187, 9.388, 20.983], [7.225, 4.387, 20.997], [3.7, 5.623, 24.61], [1.075, 5.962, 17.276], [8.948, 8.025, 22.601], [5.451, 0.049, 22.793], [1.937, 10.144, 20.494], [1.608, 3.541, 18.458], [5.448, 5.3, 22.794], [10.266, 3.8, 15.758], [7.199, 9.436, 23.087], [6.858, 0.8, 17.591], [1.951, 6.77, 24.181], [5.45, 8.433, 20.376], [8.915, 5.011, 18.903], [6.775, 1.408, 13.765], [8.948, 0.049, 22.798], [2.644, 3.55, 14.62], [5.45, 1.521, 24.181], [5.562, 7.717, 15.484], [8.949, 1.521, 24.182], [5.449, 6.771, 24.183], [7.198, 5.624, 24.607], [4.522, 1.723, 17.452], [3.117, 0.257, 17.618], [7.604, 1.777, 19.801], [0.2, 0.373, 24.608], [1.95, 1.522, 24.181], [7.776, 8.294, 16.948], [0.194, 3.925, 20.895], [1.926, 2.966, 20.298], [7.198, 4.186, 23.082], [9.122, 10.049, 19.101], [0.2, 4.186, 23.082], [5.176, 2.124, 14.869], [4.837, 6.641, 19.923], [7.48, 7.264, 19.688], [8.948, 8.544, 20.4], [1.952, 5.3, 22.791], [5.622, 1.499, 19.165], [3.695, 8.064, 24.553], [8.948, 2.775, 22.599], [10.488, 4.365, 17.638], [6.096, 0.047, 12.43], [4.623, 6.306, 16.418], [0.36, 1.802, 14.976], [8.512, 4.618, 14.808], [3.421, 1.137, 19.638], [1.569, 5.806, 13.948], [1.059, 7.766, 17.562], [8.671, 0.961, 18.076], [4.27, 4.41, 16.649], [8.49, 0.043, 13.072], [3.258, 7.23, 17.172], [8.243, 2.765, 14.489], [6.204, 6.134, 17.571], [4.058, 9.811, 16.274], [4.138, 5.877, 14.468], [7.991, 6.636, 17.949], [0.411, 8.476, 16.055], [1.885, 9.356, 18.561], [2.266, 1.502, 16.288], [3.859, 2.73, 15.936], [9.471, 0.55, 16.376], [5.504, 4.187, 10.382], [5.519, 3.425, 19.084], [9.498, 5.421, 13.432], [6.896, 10.334, 15.205], [8.862, 9.147, 14.946]]}, "notes_on_the_results": {"known_limit": "Where our DFT code holds a lanthanide's 4f shell in the core, it uses pslibrary's PAW files with an added f projector. That projector was set by agreement with VASP, so a repeat in VASP isn't wholly independent. "}, "run_times": ["melt and quench of 2 cells with the learned potential PET-MAD, 64 runs (170 atoms): 2,063 to 6,745 s each on 4 vCPUs (AMD EPYC, Intel Xeon).", "r²SCAN relaxation in our DFT code, 128 runs (170 atoms): 132 to 729 s each on 16 vCPUs (AMD EPYC, Intel Xeon).", "HSE06 single point in our DFT code, 4 runs (170 atoms): 686 to 1,830 s each on 16 vCPUs (AMD EPYC, Intel Xeon)."]}